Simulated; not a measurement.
{"material": "amorphous Ta₅₅Al₄₅ oxide", "nominal_atomic_percent": {"Al": 14.75, "O": 67.21, "Ta": 18.03}, "how_its_cells_were_made": "The learned potential PET-MAD-S 1.6 cooled 6 melts of about 98 atoms (starting temperature 3800 to 4400 K) at 85 to 96 K/ps, with its pressure corrected to DFT's, to 45% of their starting temperature, and then to 300 K in a few ps. VASP, in r²SCAN+rVV10 without spin, then relaxed each glass's atoms and volume at 0 K. Springs kept the hot anions from pairing. So fast a quench leaves more disorder than a real glass has, and the composition may really crystallise or unmix.", "cell": "Number 2 of 6. One cell's values scatter about the glass's.", "atoms_in_the_cell": {"Al": 15, "O": 65, "Ta": 17}, "structure": {"method": "A learned potential's quench, last relaxed in r²SCAN+rVV10 by our DFT code.", "cubic_cell_side_angstrom": 10.705, "positions_angstrom": {"Al": [[3.41, 1.02, 5.47], [7.65, 8.83, 0.55], [9.94, 4.46, 5.83], [5.86, 0.78, 10.19], [0.14, 6.05, 3.74], [0.58, 3.07, 9.44], [4.56, 8.91, 4.94], [2.91, 8.4, 10.39], [5.36, 1.93, 2.43], [10.15, 0.68, 9.53], [1.5, 5.98, 9.16], [9.28, 5.25, 8.66], [1.64, 3.69, 4.63], [4.1, 6.09, 8.51], [4.16, 4.88, 3.04]], "O": [[0.9, 4.5, 3.07], [6.39, 3.05, 7.04], [5.28, 7.29, 8.09], [7.9, 4.28, 9.46], [1.38, 7.27, 4.14], [9.3, 5.43, 4.49], [6.54, 4.86, 5.2], [5.32, 10.23, 8.86], [6.98, 1.4, 2.67], [5.96, 9.16, 6.02], [5.43, 2.18, 0.7], [8.94, 4.22, 7.19], [8.12, 10.6, 4.69], [8.1, 8.95, 7.16], [5.74, 5.82, 2.89], [5.71, 4.8, 0.34], [9.13, 6.18, 10.32], [7.41, 7.43, 4.23], [10.1, 9.98, 8.5], [4.09, 7.27, 5.37], [1.65, 2.05, 1.88], [7.13, 1.55, 9.28], [8.63, 1.39, 6.78], [2.31, 3.57, 10.09], [1.19, 1.27, 9.39], [1.69, 8.16, 6.4], [8.03, 4.75, 2.08], [9.74, 1.14, 3.17], [8.02, 2.69, 4.67], [9.78, 2.28, 8.86], [3.53, 6.51, 2.31], [5.2, 3.36, 3.49], [10.66, 2.94, 5.25], [4.26, 1.73, 9.47], [7.46, 8.47, 9.41], [5.15, 1.33, 5.3], [3.47, 4.01, 1.53], [4.48, 8.43, 0.46], [6.91, 7.2, 0.99], [1.55, 8.37, 0.83], [2.72, 9.32, 8.89], [10.13, 6.85, 2.36], [6.81, 10.4, 0.53], [9.92, 8.5, 5.03], [2.97, 0.93, 7.18], [0.44, 7.43, 9.28], [3.09, 4.9, 4.52], [2.6, 5.84, 7.53], [4.08, 0.78, 2.76], [2.45, 2.19, 4.66], [9.43, 0.64, 0.4], [1.1, 5.69, 0.41], [2.89, 10.66, 0.36], [0.84, 5.18, 5.56], [10.65, 3.32, 0.39], [0.33, 4.7, 8.71], [9.22, 6.73, 7.68], [8.28, 9.32, 2.24], [3.13, 9.96, 5.08], [1.4, 9.89, 3.12], [3.04, 6.69, 9.78], [4.58, 4.46, 8.84], [5.08, 8.8, 3.27], [9.43, 8.62, 0.06], [0.26, 0.1, 5.53]], "Ta": [[7.44, 5.61, 3.82], [2.43, 0.41, 2.08], [8.12, 8.89, 5.25], [1.41, 3.93, 1.29], [0.05, 7.32, 0.69], [9.55, 1.35, 5.07], [4.28, 3.51, 10.41], [1.11, 9.21, 4.92], [7.49, 5.36, 0.42], [6.19, 8.88, 7.96], [8.41, 0.43, 1.97], [7.96, 2.64, 8.08], [5.01, 7.51, 1.97], [2.45, 6.51, 5.7], [6.25, 2.84, 5.17], [9.4, 8.27, 8.76], [2.88, 0.46, 8.93]]}}, "density": {"method": "The volume that VASP's r²SCAN+rVV10 gave after the learned potential's quench.", "known_error": "It was 4% from the measured density (root mean square) in 45 oxide glasses and dense films.", "g_per_cm3": 6.12}, "thermal_conductivity": {"method": "Calculated by the harmonic theory of Allen and Feldman, in r²SCAN+rVV10 without spin, by our plane-wave PAW DFT code. That relaxed the cell's atoms again at its volume, to 0.003 eV/Å, and found its force constants by perturbation theory, at 500 eV and Γ. They were interpolated to 4×4×4 wavevectors, with the long-ranged forces of the Born charges. A mode's diffusivity sums its couplings to the others by the heat flux, and we gave that sum's delta function a Gaussian's standard deviation of 1.3 meV, which is four spacings of the lower half of the modes. The modes have Bose–Einstein statistics, and the structure is frozen at every temperature. Anharmonicity, the long free paths of sound waves, any electrons' heat and a film's interfaces are left out.", "known_error": "It usually reads low, and it failed its check on films. For about 55 bulk oxide glasses at room temperature, it gave a median 0.8 of the measured value, and 0.65 to 1.1 for eight in ten. About a quarter of those were measured as diffusivities, which we multiplied by our own heat capacities. For 19 oxide and nitride films the median was 0.8 too, but that range was 0.5 to 1.6, and it predicted the changes between one laboratory's films no better than assuming none. In–Zn and In–Ga–Zn oxides read 0.45 to 0.75, and no oxide of Hf or Zr could be checked. Other temperatures are nearly unchecked, and the cold values can be much lower still, as Si₃N₄'s was at 100 K.", "at_300_k_w_per_m_k": 0.745, "along_x_y_and_z_at_300_k_w_per_m_k": [0.732, 0.797, 0.705], "by_temperature_w_per_m_k": {"100 K": 0.358, "150 K": 0.5, "200 K": 0.606, "250 K": 0.685, "300 K": 0.745, "400 K": 0.825, "500 K": 0.873, "600 K": 0.902}}, "dielectric_response": {"method": "Perturbation theory in r²SCAN+rVV10 by our DFT code, on a shifted 2×2×2 mesh, with the ions' part from the harmonic modes at Γ. One soft mode can dominate that part in a cell.", "known_error": "These weren't themselves checked against measurements. In 356 oxide cells both constants were a median 2% above those of a method in VASP, whose static constant erred by about 25% against measured oxides. That one was 1.6 to 1.8 times too high for five of nine films with much La or Zr, and only 0.4 to 0.6 of the four highest measured constants, those of Nb₂O₅, SrTa₂O₆, LaLuO₃ and a bismuth borate.", "electronic_dielectric_constant": 3.62, "static_dielectric_constant": 12.6, "mean_born_charges_e": {"Al": 3.15, "O": -2.16, "Ta": 5.47}}, "run_times": ["r²SCAN+rVV10 relaxation, perturbation theory with a field and Allen–Feldman sums in our DFT code (97 atoms): 449 s on 16 vCPUs (AMD EPYC)."]}